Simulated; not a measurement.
{"material": "amorphous Ge₁₉As₁₀Te₇₁", "family": "selector and phase-change alloys", "design": {"base": "Te", "second": "As", "second_percent": 10, "third": "Ge", "third_percent": 19, "fourth": null, "fourth_percent": 0}, "nominal_atomic_percent": {"As": 10.0, "Ge": 19.0, "Te": 71.0}, "method": "One cell of this glass, which learned potentials quenched from the melt and DFT then relaxed. One cell's values scatter about the glass's. The melts were cooled under a load, which was chosen to bring six trial glasses near their measured densities. So fast a quench leaves more disorder than a real glass has, and the composition may really crystallise or unmix. VASP then calculated the cells in r²SCAN+rVV10 at one k-point, without spin. A cell counts as relaxed if no force is over 0.15 eV/Å. A learned potential proposes how the ions follow a strain or a field, and directions in which it slides are pinned. That can leave one cell's modulus a fifth too high. The moduli are Voigt's averages, an upper bound. Neighbours are counted within 0.4 Å of the sum of their covalent radii but not across four-membered rings, and their means are over the atoms. The mean bond length averages each kind of bond's median. The formation energy is from the elements' crystals and molecules, whose runs had their own cutoff and k-meshes, with no correction. The electrons' responses are plain r²SCAN's. The spectrum is of independent electrons on a finer mesh, with the empty bands raised by HSE06's shift. Tauc's line is fitted where α is 100,000 to 400,000 per cm. The index is at 1550 nm, from that spectrum alone. The index leaves out the defects' absorption, below the Tauc gap or under 0.25 eV in r²SCAN. A nearly gapless cell's index can be a fifth from the others'.", "check_against_measurements": {"summary": "Against measurements on chalcogenide films and glasses, this method's mean error, and its root-mean-square error in a change, were: density 3% low and 4% (32 cases, and 1 with no value); Young's modulus 14% low and 20% (32 cases); index 7% high and 11% (18 cases); dielectric constant κ 4% high and 24% (8 cases, and 2 with no value); Tauc gap 22% low and 29% (27 cases). Over amorphous materials of all sorts, they were 1% high and 2% for 50 bond lengths, and 1% high and 13% for 53 coordination numbers. Between like materials the Tauc gap did no better than predicting no change. There were too few cases to judge dielectric constant κ. No formation energy or thermal conductivity was compared.", "properties": {"density": {"bar": "met", "least_change_taken_as_resolved": "10%"}, "Young's modulus": {"bar": "missed, with an error in a change of 20%, against a bar of 13% and 44% for predicting no change", "least_change_taken_as_resolved": "22%"}, "refractive index": {"bar": "missed, with an error in a change of 11%, against a bar of 3.5% and 22% for predicting no change", "least_change_taken_as_resolved": "13%"}, "mean bond length": {"bar": "missed, with an error in a change of 2.7% among films, against a bar of 2% and 22% for predicting no change", "least_change_taken_as_resolved": "4%"}, "mean coordination number": {"bar": "missed, with an error in a change of 13% (15% among films), against a bar of 10% and 69% for predicting no change", "least_change_taken_as_resolved": "17%"}}, "failed": {"Tauc gap, between like materials": "an error in a change of 29%, against a bar of 9% and 24% for predicting no change"}}, "atoms_in_the_cell": {"As": 10, "Ge": 19, "Te": 71}, "density_g_per_cm3": 5.378, "youngs_modulus_gpa": 21.975, "mean_coordination": 2.54, "mean_bond_length_angstrom": 2.671, "formation_energy_ev_per_atom": 0.068, "refractive_index": 4.067, "tauc_gap_ev": 0.803, "bulk_modulus_gpa": 16.267, "shear_modulus_gpa": 8.619, "hse06_gap_between_levels_at_gamma_ev": 0.304, "failures": ["It gave no response to a field. Its gap in r²SCAN is under 0.25 eV, which is too narrow for a finite field."], "structure_from_the_learned_potential": {"cubic_cell_side_angstrom": 15.086, "positions_angstrom": {"As": [[8.488, 8.981, 14.388], [3.74, 5.584, 3.123], [0.663, 12.031, 2.813], [4.971, 1.478, 7.892], [9.768, 7.09, 0.33], [1.859, 8.208, 1.18], [4.721, 12.317, 13.757], [0.588, 6.145, 0.606], [4.81, 9.011, 2.396], [8.264, 12.583, 13.688]], "Ge": [[3.837, 10.067, 10.541], [10.11, 2.713, 1.35], [11.821, 2.865, 4.527], [9.277, 5.559, 13.533], [0.007, 5.236, 12.306], [3.996, 1.994, 2.083], [14.254, 8.226, 9.146], [1.128, 11.317, 13.948], [10.833, 7.522, 7.682], [1.533, 4.703, 2.37], [9.105, 15.057, 10.791], [4.618, 3.836, 8.652], [7.22, 12.109, 11.427], [1.767, 2.29, 10.584], [5.428, 5.22, 1.344], [7.54, 14.767, 5.303], [8.05, 10.113, 1.503], [3.043, 7.171, 8.254], [12.1, 8.302, 12.387]], "Te": [[2.701, 1.584, 6.49], [13.136, 4.212, 13.745], [2.536, 13.265, 14.968], [9.564, 3.001, 13.922], [10.343, 3.763, 6.523], [1.277, 1.22, 12.914], [14.85, 11.951, 7.926], [6.527, 9.608, 11.247], [6.443, 9.829, 7.87], [13.676, 1.525, 12.94], [4.501, 3.376, 4.227], [1.251, 14.122, 4.473], [14.311, 2.571, 5.246], [12.822, 14.632, 9.745], [4.645, 14.687, 2.926], [6.995, 2.106, 6.374], [10.024, 14.398, 13.125], [4.002, 3.503, 11.171], [6.861, 1.333, 10.848], [9.928, 11.497, 2.634], [7.221, 8.448, 3.366], [14.776, 7.847, 11.764], [13.519, 8.728, 3.782], [5.273, 7.537, 6.803], [2.679, 4.825, 7.22], [14.919, 9.843, 0.586], [11.276, 10.013, 7.059], [12.657, 12.196, 15.069], [5.75, 13.495, 6.859], [2.191, 12.69, 6.608], [9.345, 7.51, 9.853], [13.741, 11.41, 4.406], [10.511, 9.074, 3.928], [10.96, 0.394, 4.048], [9.686, 0.35, 7.046], [4.919, 13.404, 11.229], [11.384, 0.469, 1.298], [3.525, 7.332, 10.732], [1.356, 8.197, 3.781], [12.551, 10.223, 9.573], [14.541, 13.84, 1.317], [7.091, 14.509, 1.604], [5.742, 11.351, 1.511], [6.059, 14.758, 14.116], [1.423, 2.171, 1.776], [8.194, 3.731, 10.395], [1.806, 0.331, 8.832], [8.017, 2.564, 2.918], [6.297, 11.257, 5.303], [6.827, 5.655, 12.6], [0.031, 5.118, 4.526], [12.172, 14.043, 7.066], [7.692, 5.264, 2.756], [11.044, 5.906, 11.459], [9.69, 6.356, 5.656], [12.311, 7.381, 14.957], [5.588, 7.169, 14.736], [13.039, 6.197, 8.054], [3.162, 9.886, 13.192], [11.767, 4.416, 2.44], [14.217, 12.202, 12.511], [15.082, 4.103, 9.997], [1.182, 12.229, 10.298], [8.859, 12.793, 9.523], [3.631, 10.134, 4.528], [6.683, 5.409, 8.473], [11.045, 1.592, 10.135], [1.213, 8.904, 7.582], [2.168, 5.379, 13.752], [10.186, 10.673, 13.344], [5.26, 2.977, 0.025]]}}, "structure_relaxed_by_dft": {"cubic_cell_side_angstrom": 15.117, "positions_angstrom": {"As": [[8.502, 8.988, 14.402], [3.79, 5.686, 3.098], [0.567, 12.034, 2.806], [4.91, 1.394, 7.826], [9.772, 7.104, 0.37], [1.873, 8.298, 1.152], [4.796, 12.396, 13.83], [0.648, 6.201, 0.569], [4.788, 8.936, 2.327], [8.318, 12.614, 13.725]], "Ge": [[3.924, 10.084, 10.616], [10.212, 2.79, 1.4], [11.886, 3.022, 4.584], [9.328, 5.559, 13.582], [0.053, 5.247, 12.328], [4.032, 2.069, 2.125], [14.303, 8.242, 9.238], [1.188, 11.375, 13.918], [10.838, 7.554, 7.806], [1.558, 4.801, 2.405], [9.135, 15.114, 10.85], [4.602, 3.758, 8.624], [7.258, 12.138, 11.464], [1.736, 2.261, 10.61], [5.518, 5.248, 1.341], [7.556, 14.644, 5.246], [8.014, 10.133, 1.492], [3.024, 7.123, 8.294], [12.145, 8.307, 12.473]], "Te": [[2.676, 1.587, 6.395], [13.253, 4.315, 13.886], [2.573, 13.334, 14.963], [9.65, 3.0, 13.99], [10.314, 3.85, 6.556], [1.2, 1.128, 12.916], [14.899, 12.051, 7.932], [6.548, 9.64, 11.345], [6.548, 9.539, 7.574], [13.65, 1.631, 12.962], [4.519, 3.492, 4.258], [1.113, 14.124, 4.44], [14.355, 2.73, 5.346], [12.859, 14.824, 9.77], [4.612, 14.788, 2.973], [6.994, 1.95, 6.298], [10.079, 14.434, 13.179], [3.989, 3.471, 11.172], [6.86, 1.345, 10.856], [9.9, 11.541, 2.653], [7.206, 8.408, 3.328], [14.862, 7.87, 11.857], [13.318, 8.79, 3.717], [5.121, 7.341, 6.652], [2.598, 4.765, 7.259], [14.923, 9.888, 0.484], [11.268, 10.06, 7.2], [12.721, 12.219, 14.969], [5.666, 13.399, 6.721], [2.168, 12.726, 6.558], [9.342, 7.417, 9.968], [13.696, 11.444, 4.421], [10.422, 9.207, 4.044], [11.136, 0.509, 4.09], [9.661, 0.267, 6.98], [4.933, 13.398, 11.279], [11.744, 0.712, 1.384], [3.645, 7.34, 10.743], [1.21, 8.236, 3.691], [12.578, 10.205, 9.688], [14.64, 13.854, 1.179], [7.033, 14.429, 1.653], [5.682, 11.371, 1.62], [6.099, 14.811, 14.192], [1.449, 2.279, 1.798], [8.2, 3.745, 10.387], [1.751, 0.365, 8.77], [8.121, 2.507, 2.966], [6.255, 11.134, 5.217], [6.889, 5.631, 12.626], [0.06, 5.259, 4.557], [12.037, 13.832, 7.28], [7.732, 5.239, 2.844], [11.148, 5.869, 11.554], [9.635, 6.421, 5.787], [12.317, 7.453, 15.075], [5.715, 7.199, 14.75], [13.066, 6.229, 8.128], [3.223, 9.903, 13.25], [11.771, 4.607, 2.5], [14.302, 12.197, 12.4], [15.068, 4.078, 10.035], [1.296, 12.265, 10.233], [8.892, 12.843, 9.571], [3.541, 9.982, 4.494], [6.654, 5.354, 8.416], [10.985, 1.679, 10.067], [1.234, 8.941, 7.679], [2.22, 5.315, 13.777], [10.221, 10.661, 13.307], [5.374, 2.965, 0.076]]}}, "run_times": ["melt and quench on a learned NEP in LAMMPS, and an anneal on PET-MAD-S 1.6, 6 runs (100 atoms): 865 to 895 s each on 4 vCPUs (AMD EPYC).", "r²SCAN+rVV10 relaxation in VASP, 6 runs (100 atoms): 563 to 1,686 s each on 16 vCPUs (AMD EPYC, Intel Xeon).", "r²SCAN response to a field in VASP, 2 runs (100 atoms): 2,148 to 2,879 s each on 16 vCPUs (AMD EPYC, Intel Xeon).", "r²SCAN+rVV10 force constants in VASP, 2 runs (100 atoms): 689 to 979 s each on 16 vCPUs (AMD EPYC, Intel Xeon).", "r²SCAN+rVV10 elastic constants in VASP, 6 runs (100 atoms): 742 to 2,289 s each on 16 vCPUs (AMD EPYC, Intel Xeon).", "HSE06 levels in VASP, 4 runs (100 atoms): 165 to 339 s each on 16 vCPUs (AMD EPYC, Intel Xeon).", "r²SCAN optical spectrum in VASP, 4 runs (100 atoms): 483 to 895 s each on 16 vCPUs (AMD EPYC).", "r²SCAN response to a field in VASP, with no result, 2 runs: 88 to 146 s each on 16 vCPUs (AMD EPYC)."]}